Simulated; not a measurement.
{"formula": "C12H2AgCl2N4", "space_group": "P2/c", "property": "lattice thermal conductivity", "of": {"temperature_K": 600}, "method": {"name": "the phonons' Boltzmann equation with three-phonon, four-phonon and isotope scattering but none by electrons, and wave-like tunnelling between branches, on forces from r²SCAN+rVV10", "program": "The DFT code, phono3py 4.13 and FourPhonon 1.3, with our own scripts for the force constants", "known_error": "In our tests near 300 K, some in PBEsol, crystals that were too anharmonic for this method or had imaginary modes came out at 0.3 to 4 times the measured value."}, "notes": ["The supercells' electrons are smeared by 0.2 eV, which weakens any anomaly that comes from the Fermi surface.", "Wavevectors q are in the reciprocal axes of the conventional cell."], "caution": "Some of these results are doubtful; see the notes after them.", "values": {"conductivity_W_per_m_K": null}, "structure": {"cell": {"a": 6.724, "b": 3.473, "c": 22.503, "beta": 90.69}, "sites": [["Ag", "2e", 0, 0.1103, 0.25], ["C", "4g", 0.2968, 0.3122, 0.651], ["C", "4g", 0.332, 0.3614, 0.5272], ["C", "4g", 0.3376, 0.3768, 0.4665], ["C", "4g", 0.3821, 0.4492, 0.3299], ["C", "4g", 0.4747, 0.4517, 0.6268], ["C", "4g", 0.4932, 0.4815, 0.564], ["N", "4g", 0.1491, 0.2035, 0.6714], ["N", "4g", 0.2752, 0.3792, 0.2905], ["H", "4g", 0.1986, 0.2526, 0.5478], ["Cl", "4g", 0.1313, 0.2191, 0.4273]], "relaxed_in": "r²SCAN+rVV10", "starting_structure": "a measured one from the Crystallography Open Database"}, "ground_state": {"method": "r²SCAN+rVV10", "program": "dft", "energy_above_hull_meV_per_atom": 454, "magnetic_order": "none"}, "notes_on_the_results": {"notes": ["The conductivity isn't settled, since the calculation gives its phonons a mean width of 33.2% of their frequencies, counting none as over 100%, which is too wide for the method, whose limit is 8%. That width may be the method's error, since the crystal has stiff bonds, with phonons up to 3191 cm⁻¹, and where such bonds swing, as in a molecular ion, this method can overstate four-phonon scattering. Without four-phonon scattering, whose calculated rates are unsure once they are so high, the mean width would be 7.0%. The fitted force constants give no imaginary phonon.", "The solution itself came to 1.08 W/(m K), as a mean over directions. That and the figures below may be far off, and count as no values. In our tests, crystals that were too anharmonic mostly came out at 0.4 to 0.9 times their measured conductivities, but CuI at 4 times. The force constants were fitted to the forces in 70 randomly displaced supercells, without the long-range forces of Born charges, which need a gap.", "By direction, the solution came to 1.43 W/(m K) along a, 0.37 along b and 1.43 along c.", "In r²SCAN+rVV10 the crystal has no gap, or one of under 0.1 eV. Heat that electrons carry, which is most of a good metal's, is left out, and so is their scattering of phonons. In our test, InAs, InSb and black phosphorus, whose calculated gaps are under 0.1 eV, came within 13% of their measured conductivities. Cu, TiC and θ-TaN came within 15% of the lattice's part in published calculations that have that scattering, but W was 4 times as high. Al was about 2 to 3.5 times as high as published even without it. TiN, HfN, TaC and NbC, which were checked for their high values, were 4 to 9 times as high as published lattice parts.", "The heat capacity is 2.48 MJ/(m³ K). In displacements as large as classical thermal motion's, the cubic forces are 20% of the harmonic ones. The strongest bonds set that figure, which says little of a loosely held atom. Over all the modes, most of which carry little heat, the phonons' widths are on average 33.2% of their frequencies, and would be 7.0% without four-phonon scattering. Four-phonon collisions make 51% of the scattering of those that carry the heat.", "Half of the heat is carried by phonons below 35 cm⁻¹, and nine tenths below 115, in a spectrum that reaches 3191 and whose widest gap runs from 2252 to 3189. Half is carried by free paths of over 1.2 nm, in modes that hold 0.91% of the heat capacity. Half is carried by phonons that are faster than 1.6 km/s, and half by those that live longer than 0.78 ps. These medians follow whichever modes still carry the heat, so more scattering can raise them. Those figures are of the mean over directions. In the worst one, half of the heat is carried by modes that hold 1.1% of the heat capacity, and the carriers' velocities have a median component that way of 1.5 km/s, and their lifetimes a median of 0.29 ps. In the best, those are 0.50%, 1.3 km/s and 0.81 ps.", "By frequency, in steps of 20 cm⁻¹ from zero, the shares of the heat are 15, 39, 18, 8, 5, 7, 3 and 1%, with 4% above 160. By branch, counted from the lowest at each wavevector, the first 6 carry 18, 11, 17, 4, 11 and 8%, and the other 120 together 31%.", "These are the 8 modes with the largest shares of the heat on this mesh of 105 wavevectors, each with its number of equivalent wavevectors, its frequency, speed and lifetime, and their joint share: branch 1 at q = (0, 0, 1/3), ×2, 7 cm⁻¹, 1.4 km/s, 27 ps, 4.7%; branch 5 at q = (0, 0, 1/3), ×2, 27 cm⁻¹, 4.4 km/s, 2.7 ps, 4.7%; branch 3 at q = (0, 1/7, 1/3), ×4, 31 cm⁻¹, 1.8 km/s, 1.9 ps, 4.1%; branch 1 at q = (0, 1/7, 0), ×2, 20 cm⁻¹, 1.6 km/s, 3.8 ps, 3.7%; branch 3 at q = (0, 1/7, 0), ×2, 27 cm⁻¹, 1.6 km/s, 3.0 ps, 3.0%; branch 2 at q = (1/5, 0, 0), ×2, 20 cm⁻¹, 1.8 km/s, 3.1 ps, 2.7%; branch 1 at q = (1/5, 0, −1/3), ×2, 22 cm⁻¹, 1.9 km/s, 2.5 ps, 2.2%; branch 3 at q = (1/5, 1/7, 0), ×4, 35 cm⁻¹, 1.6 km/s, 1.4 ps, 1.9%. The modes nearest Γ also stand for the longer waves that the mesh misses, so their shares, and those of the lowest frequencies, depend on the mesh. The four-phonon rates are sampled at random, so the lifetime and share of a mode that is scattered mostly that way can be far off.", "It would be 15% higher without four-phonon scattering, the same with one isotope of each element, and the same by relaxation times, which treat every collision as resisting the flow. Tunnelling between modes gives 90% of it, or 0.97 W/(m K), which is left out of the shares of the heat above. In grains of 100 nm, whose walls scatter every phonon, it is 1.07 W/(m K), or 99% as much. That includes 0.97 W/(m K) of tunnelling, which was calculated again with the walls' scattering added to the modes' widths. Of the heat in those grains, tunnelling aside, half is carried below 36 cm⁻¹ and nine tenths below 117, and the lowest three branches carry 45%. With tunnelling, the conductivity within such a grain is 1.43 W/(m K) along a, 0.37 along b and 1.43 along c. Tunnelling isn't calculated again for the mean values without four-phonon scattering and with one isotope of each element, but is held at 0.97 W/(m K).", "By the fitted force constants, the lowest optical mode at Γ is 24 cm⁻¹, with 43% of its kinetic energy on Ag, 29% on C and 21% on Cl; and the lowest mode of the waves that double the cell, at q = (0, 0, 1/2), is 10 cm⁻¹, moving the atoms mostly along b, with 44% of its kinetic energy on Ag, 29% on C, 14% on N and 13% on Cl. Under 40 cm⁻¹ the fit can be off by tens of cm⁻¹, and can hide a weak instability. A mode can be low because its atoms are heavy, so these shares needn't show which atom is held most loosely.", "At 600 K its phonons are strongly damped. Heat then also shifts their frequencies, which is left out, and can change the value by a third or more. The widths and the four-phonon share may be too high, and the conductivity too low, since the crystal has stiff bonds, with phonons up to 3191 cm⁻¹, and where such bonds swing, as in a molecular ion, this method can overstate four-phonon scattering. Hydrogen's zero-point motion is large, and its effect on the force constants is left out. In our test, r²SCAN gave LiH 1.5 times its measured conductivity, and NaH 3 times a pressed pellet's.", "In its harmonic spectrum, by frozen waves, a mode at Γ or on the zone's boundary is too soft, beside the calculation's noise, to be sure of its frequency or that it's real.", "The remaining notes are on the crystal's structure and ground state.", "The ground state's Fermi level lies about 0.4 eV above a gap of about 0.3 eV, with 2 electrons between them for every 42 atoms, and about 0.4 eV below a gap of about 1.9 eV, with 2 holes between them for every 42 atoms. A functional without exact exchange, or a high symmetry, can spread out a carrier that the real crystal traps."]}, "run_times": {"this_property": ["Drawing of randomly displaced supercells: 7 s on 4 vCPUs (AMD EPYC).", "r²SCAN+rVV10 single point, 74 runs: from 34 s (126 atoms, 14 k-points) to 10 min (210 atoms, 16 k-points) on 16 vCPUs, summing to 2.1 h.", "phono3py and FourPhonon, phonon Boltzmann transport with three-phonon scattering and randomly sampled four-phonon processes, after a fit of force constants to given forces (42 atoms, 105 three-phonon q-points): 20 min on 16 vCPUs (AMD EPYC).", "Together these used 38 vCPU-hours."]}}